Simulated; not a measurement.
{"formula": "Cu3CdTi4O12", "space_group": "Im-3", "property": "the electronic and static permittivities, Born charges and optical vibrations at Γ", "method": {"name": "the dielectric response, starting from the crystal as relaxed in B3LYP", "program": "our DFT code", "as_run": ["Our DFT code calculated the response to a field and the vibrations at Γ by perturbation theory in B3LYP, for the relaxed crystal, in its magnetic order. The force constants come from a coarser k-mesh than usual, on which soft polar vibrations come out too soft."], "in_general": "Perturbation theory gives the electronic permittivity and, except in most magnets, the Born charges. Where it can't take the ground state's functional, another stands in. Harmonic vibrations give the ions' part. Against measurements, r²SCAN's electronic permittivity was typically 5% off (HSE06's 2%), at worst 31% high or 66% low, and the top frequency 3%. Across 120 crystals, r²SCAN's static permittivity was typically 4% off below 20, and 21% above. Our DFT code gives the electrons' response and force constants. A repeat uses VASP. Our own scripts take slopes where runs give only forces or Berry phases, impose symmetry and sum rules, find the modes, and apply Gonze and Lee's formulas."}, "notes": ["Our DFT code calculated the response to a field and the vibrations at Γ by perturbation theory in B3LYP, for the relaxed crystal, in its magnetic order. The force constants come from a coarser k-mesh than usual, on which soft polar vibrations come out too soft."], "caution": "Some of these results are doubtful; see the notes after them.", "values": {"electronic_permittivity": null, "static_permittivity": null, "refractive_index": null, "birefringence": null, "lowest_optical_vibration_at_Γ_in_cm⁻¹": null, "highest_vibration_at_Γ_without_the_longitudinal_shift_in_cm⁻¹": null, "highest_vibration_at_Γ_with_the_longitudinal_shift_in_cm⁻¹": null}, "structure": {"cell": {"a": 7.437}, "sites": [["Cu", "6b", 0, 0.5, 0.5], ["Cd", "2a", 0, 0, 0], ["Ti", "8c", 0.25, 0.25, 0.25], ["O", "24g", 0, 0.1799, 0.3038]], "relaxed_in": "B3LYP", "starting_structure": "a measured one from the Crystallography Open Database"}, "notes_on_the_results": {"notes": ["This tool's values are printed only as calculated, and are too unsure to count as results. It has a soft vibration that may be polar, which may need a finer k-mesh than is used for a cell of this size.", "Electronic permittivity ε∞, with the ions held: 6.33. Well below the gap and above the vibrations, the mean gives a refractive index of 2.515.", "Born charges in e, as means over directions: Cu +2.11 (principal values +1.27, +2.44 and +2.62), Cd +2.74, Ti +6.73, O −3.00 (principal values −4.95, −2.36 and −1.69).", "The static permittivity is too unsure to count as a result. A vibration at Γ is imaginary, at 74i cm⁻¹, so in B3LYP the crystal would distort, unless zero-point motion or heat holds it. The ions' response holds only at a minimum. Moving the atoms along the vibration at 74i cm⁻¹ would lower the space group to Imm2 or R3, or further, depending on how its components are combined. From the electrons and the real vibrations alone, the static permittivity would be 57.1.", "Optical vibrations at Γ, without the longitudinal shift, run from 74i to 729 cm⁻¹, and number 57. Other imaginary ones lie at 42i cm⁻¹. The lowest one's kinetic energy is 43% Ti, 32% O and 16% Cd, and the highest one's 100% O. With the field that a long polar wave brings, the polar vibrations reach 723 cm⁻¹ at most, so the highest frequency is still the 729 of one that isn't polar."], "on_the_method": {"caveats": ["This tool's values are printed only as calculated, and are too unsure to count as results. It has a soft vibration that may be polar, which may need a finer k-mesh than is used for a cell of this size.", "The static permittivity is too unsure to count as a result. A vibration at Γ is imaginary, at 74i cm⁻¹, so in B3LYP the crystal would distort, unless zero-point motion or heat holds it.", "Other imaginary ones lie at 42i cm⁻¹."]}}, "run_times": {"this_calculation": ["Our DFT code, B3LYP DFPT Γ-point phonons with their ground state (40 atoms, 3×3×3 k-mesh, spin-polarised): 2.1 h on 32 vCPUs (Intel Xeon).", "Our DFT code, B3LYP single point (40 atoms, 3×3×3 k-mesh, spin-polarised): 54 s on 16 vCPUs (AMD EPYC).", "Our DFT code, B3LYP DFPT permittivity and Born charges with their ground state (40 atoms, 3×3×3 k-mesh, spin-polarised): 12 min on 32 vCPUs (Intel Xeon).", "Together these used 73 vCPU-hours."]}}